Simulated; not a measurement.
{"formula": "Ca3Y3ScS8", "space_group": "R-3m", "property": "relaxed structure and formation energy", "method": {"name": "r²SCAN", "program": "dft", "known_error": "On compounds other than oxides and halides in our tests, it missed measured formation enthalpies by 0.06 eV per atom and volumes by 1.6% on average. Its competing phases and elements may have used any of our builds. Put on one zero, their energies agreed within 0.13 meV per atom in nine of ten, but about one magnetic run in fifty ended in another state."}, "notes": ["A learned potential took the relaxation's first steps, and DFT finished it. No distortion of lower symmetry was looked for, except any that an order of spins or orbitals brings, so the crystal may be unstable against one.", "The hull is built from a list of measured and predicted phases of these elements, in the same method. Most of those were relaxed by a learned potential and then loosely by DFT, which in a few left the potential's cell as it was.", "In our tests the cohesive energies of 22 transition metals missed by 0.4 eV per atom on average, and a compound carries its elements' errors in proportion.", "The states at the Fermi level are averaged over about 0.1 eV.", "A label such as S1 counts that element's sites, in the structure's order.", "Our list of phases has no other structure of this formula, so none was compared."], "structure": {"cell": {"a": 7.805, "c": 19.551}, "sites": [["Ca", "9d", 0.5, 0, 0.5], ["Y", "9e", 0.5, 0, 0], ["Sc", "3a", 0, 0, 0], ["S", "6c", 0, 0, 0.2516], ["S", "18h", 0.1601, 0.8399, 0.0774]], "relaxed_in": "r²SCAN", "before_relaxation": {"source": "a calculated one from the Alexandria database", "space_group": "R-3m", "cell": {"a": 7.825, "c": 19.636}, "sites": [["Ca", "9d", 0.5, 0, 0.5], ["Y", "9e", 0.5, 0, 0], ["Sc", "3a", 0, 0, 0], ["S", "6c", 0, 0, 0.2515], ["S", "18h", 0.1601, 0.8399, 0.0773]]}}, "values": {"formation_energy_eV_per_atom": -2.371, "energy_above_hull_meV_per_atom": 16, "cohesive_energy_eV_per_atom": 5.46, "band_gap_eV": 0.0, "states_at_fermi_level_per_eV_per_atom": 0.26, "unenhanced_sommerfeld_coefficient_mJ_per_K2_per_mol_of_atoms": 0.61, "density_g_per_cm3": 3.32, "volume_Å3_per_atom": 22.92, "magnetic_order": "none", "dimensions_of_bonding": 3, "is_polar": false, "nearest_neighbours_Å": {"Sc–S": 2.64, "Y–S": 2.75, "Ca–S": 2.8}, "neighbours": {"Ca": "6 S (2 at 2.80 and 4 at 2.82 Å) [CaS₆ octahedron, angles 83 to 97°]", "Y": "6 S (4 at 2.75 and 2 at 2.76 Å) [YS₆ octahedron, angles 85 to 95°]", "Sc": "6 S at 2.64 Å [ScS₆ octahedron]", "S1": "3 Y at 2.76 Å and 3 Ca at 2.80 Å", "S2": "1 Sc at 2.64 Å, 2 Y at 2.75 Å and 2 Ca at 2.82 Å"}, "shortest_distances_of_other_pairs_Å": {"Ca–Ca": 3.9, "Y–Y": 3.9, "Y–Sc": 3.9, "Ca–Y": 3.96, "Ca–Sc": 3.96}, "lowest_mixture_of_other_formulas": [{"formula": "CaS", "space_group": "Fm-3m", "share_of_atoms": 0.4, "formation_energy_eV_per_atom": -2.461, "structure_is_from": "the Materials Project"}, {"formula": "Y3S4", "space_group": "C2/m", "share_of_atoms": 0.233, "formation_energy_eV_per_atom": -2.388, "structure_is_by_analogy": true}, {"formula": "Y5S6", "space_group": "C2/m", "share_of_atoms": 0.22, "formation_energy_eV_per_atom": -2.368, "structure_is_from": "Alexandria"}, {"formula": "Sc5S6", "space_group": "C2/m", "share_of_atoms": 0.147, "formation_energy_eV_per_atom": -2.213, "structure_is_from": "Alexandria"}], "energy_above_that_mixture_meV_per_atom": 16}, "notes_on_the_results": {"notes": ["Through its 6 S, Ca shares edges with 4 Ca, 4 Y and 2 Sc, and corners with 6 Y. Through its 6 S, Y shares edges with 4 Ca, 4 Y and 2 Sc, and corners with 6 Ca. Through its 6 S, Sc shares edges with 6 Ca and 6 Y.", "The formation energy is relative to fcc Ca, hcp Y (ferromagnetic in r²SCAN, unlike the real metal; the moments lower that metal by about 40 meV per Y atom), hcp Sc (ferromagnetic in r²SCAN, unlike the real metal; the moments lower that metal by about 40 meV per Sc atom) and orthorhombic S₈.", "No lower state came from starting with parallel spins.", "Its Fermi level lies about 0.9 eV above a gap of about 2.0 eV, with 2 electrons between them for every 15 atoms."]}, "run_times": {"relaxation_and_ground_state": ["The learned potential PET-MAD, first guess at the structure, which DFT may not use (15 atoms): 9 s on 4 vCPUs (AMD EPYC).", "r²SCAN single point, 4 runs (15 atoms): from 11 s (3×3×3 k-mesh, spin-polarised) to 18 s (98 k-points, spin-polarised, light settings) on 4 vCPUs (AMD EPYC), summing to 54 s.", "r²SCAN single point (15 atoms, 320 k-points): 8 s on 16 vCPUs (AMD EPYC).", "r²SCAN relaxation (15 atoms, 5×5×5 k-mesh, 5 steps): 12 s on 16 vCPUs (AMD EPYC).", "r²SCAN single point with band energies (15 atoms, 5×5×5 k-mesh, bands at 90 k-points): 13 s on 16 vCPUs (AMD EPYC).", "Together these used 13 vCPU-minutes."]}}